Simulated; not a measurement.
{"formula": "Mg5SnO4(BO3)2", "space_group": "C2/m", "property": "Mössbauer parameters", "of": {"nucleus": "119Sn"}, "method": {"name": "r²SCAN", "program": "dft", "known_error": "In our tests its isomer shifts missed 27 measured ones by 0.12 mm/s on average, and its splittings were typically a quarter off, and too large for tin(II)."}, "notes": ["The parameters are for atoms at rest. Velocities are for the γ ray of 23.87 keV. The splitting has the sign of eQVzz, for the excited level's tabulated quadrupole moment Q of −132 mb (Stone, IAEA, INDC(NDS)-0833, 2021). A site's number counts its element's sites in the structure's order.", "The isomer shift is against CaSnO₃ or SnO₂, from the density at the nucleus by a straight line that is fitted to the measured shifts of 27 sites. How well it ranks similar crystals hasn't been tested.", "Spin–orbit coupling is left out, which can move the gradients at and beside Sn. In our tests it moved some heavy elements' by next to nothing, and Bi's in Bi₂Se₃ by over half.", "The remaining notes are on the crystal's structure and ground state.", "The gap in r²SCAN is typically 20 to 30% too narrow, by our tests."], "values": {"sites": {"Sn1": {"isomer_shift_mm_per_s": 0.19, "quadrupole_splitting_mm_per_s": -1.34, "Vzz_1e21_V_per_m2": 15.8, "asymmetry": 0.36, "Vzz_axis": "at 87° to its shortest bond (to O)"}, "Sn2": {"isomer_shift_mm_per_s": 0.18, "quadrupole_splitting_mm_per_s": -1.26, "Vzz_1e21_V_per_m2": 14.9, "asymmetry": 0.39, "Vzz_axis": "towards a neighbouring O"}}, "mean_isomer_shift_mm_per_s": 0.19}, "structure": {"cell": {"a": 18.701, "b": 6.117, "c": 15.509, "beta": 127.07}, "sites": [["Mg", "4g", 0, 0.2395, 0], ["Mg", "4h", 0, 0.2413, 0.5], ["Mg", "4i", 0.0583, 0, 0.3797], ["Mg", "4i", 0.177, 0, 0.1177], ["Mg", "4i", 0.2431, 0, 0.9981], ["Mg", "4i", 0.2451, 0, 0.5002], ["Mg", "8j", 0.1391, 0.2526, 0.782], ["Mg", "8j", 0.1429, 0.2449, 0.282], ["Sn", "4i", 0.3221, 0, 0.8843], ["Sn", "4i", 0.437, 0, 0.6136], ["B", "4i", 0.0397, 0, 0.8588], ["B", "4i", 0.1809, 0, 0.6381], ["B", "4i", 0.3161, 0, 0.3577], ["B", "4i", 0.4553, 0, 0.1391], ["O", "4i", 0.0465, 0, 0.2371], ["O", "4i", 0.0527, 0, 0.9567], ["O", "4i", 0.0959, 0, 0.5429], ["O", "4i", 0.1121, 0, 0.8552], ["O", "4i", 0.1907, 0, 0.7355], ["O", "4i", 0.2426, 0, 0.3585], ["O", "4i", 0.2572, 0, 0.6439], ["O", "4i", 0.3067, 0, 0.2629], ["O", "4i", 0.3831, 0, 0.1411], ["O", "4i", 0.4035, 0, 0.4554], ["O", "4i", 0.4473, 0, 0.044], ["O", "4i", 0.4577, 0, 0.7647], ["O", "8j", 0.0197, 0.2536, 0.6429], ["O", "8j", 0.1232, 0.254, 0.1429], ["O", "8j", 0.155, 0.2582, 0.4229], ["O", "8j", 0.2321, 0.2583, 0.0771]], "relaxed_in": "r²SCAN", "starting_structure": "a calculated one from the Alexandria database"}, "ground_state": {"method": "r²SCAN", "program": "dft", "energy_above_hull_meV_per_atom": 0, "magnetic_order": "none"}, "notes_on_the_results": {"notes": ["By Löwdin's projections, Sn1's valence shell holds 0.85 s and 1.56 p electrons, of which the p orbital along the axis of Vzz holds 0.49 electrons, and the two across it 0.53 each on average; Sn2's valence shell holds 0.85 s and 1.56 p electrons, of which the p orbital along the axis of Vzz holds 0.50 electrons, and the two across it 0.53 each on average. These counts move charge from anions to cations, so they compare only between sites with like neighbours, and to about 0.03 electron. In our tests an imbalance of under 0.2 electron followed the gradient poorly. In a few test crystals an s electron was worth about +3.6 mm/s of shift, and a p electron −0.4."]}, "run_times": {"this_property": ["r²SCAN single point with electric field gradients (72 atoms, 48 k-points): 22 s on 16 vCPUs (AMD EPYC).", "r²SCAN single point (72 atoms, 48 k-points): 44 s on 16 vCPUs (AMD EPYC).", "Together these used 18 vCPU-minutes."]}}